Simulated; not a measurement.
{"formula": "LaN2", "space_group": "C2/c", "property": "optical response and colour of a metal", "method": {"name": "r²SCAN", "program": "dft", "known_error": "In our tests on 21 metals, its reflectance near 633 nm missed the measured one by 4 percentage points in the median, but by 19 to 28 in copper, TiN and AuAl₂, and in an earlier test by 38 in VN."}, "notes": ["The spectrum is that of independent particles, without local fields or spin–orbit coupling. The free electrons' damping isn't calculated, but taken as 0.1 eV. The transitions between bands are smeared by 0.1 eV, and their lifetimes, which would smooth peaks and dips, are left out.", "r²SCAN misplaces the f levels of La, so the transitions from or to them are unreliable.", "The lowest plasmon is taken as the first energy at which ε₁ rises through zero with an ε₂ under 2, or under 5 if that zero is sharp. The strongest peak of energy loss can lie far higher."], "structure": {"cell": {"a": 6.725, "b": 4.124, "c": 6.52, "beta": 103.57}, "sites": [["La", "4e", 0, 0.2091, 0.25], ["N", "8f", 0.1989, 0.3682, 0.9475]], "relaxed_in": "r²SCAN", "starting_structure": "a calculated one, made by putting other elements into a structure from the Materials Project or the Crystallography Open Database and relaxing it with the learned potential PET-OMat"}, "values": {"unscreened_plasma_energy_of_free_electrons_eV": 4.94, "least_unscreened_plasma_energy_over_polarisations_eV": 2.93, "polarisation_of_plasmon_and_onset": "in the direction in which the crystal conducts best", "lowest_plasmon_eV": 2.47, "interband_onset_eV": null, "width_of_clear_window_above_plasmon_eV": 0.33, "reflectance_percent": {"450 nm": 23, "550 nm": 34, "633 nm": 52, "650 nm": 56}, "permittivity_at_633_nm": {"ε1": 0.23, "ε2": 1.2}, "dip_in_reflectance": {"wavelength_nm": 490, "reflectance_percent": 19}, "interband_ε2": {"0.5 eV": 18, "0.75 eV": 4.3, "1 eV": 1.7, "1.25 eV": 1.0, "1.5 eV": 0.8, "2 eV": 0.83, "3 eV": 7.8, "5 eV": 4.1}, "colour_CIELAB": {"L*": 65, "a*": 12, "b*": 17, "C*": 21}, "sunlight_absorbed_by_an_opaque_piece_percent": 44, "daylight_through_a_10_nm_film_percent": 75, "width_of_hyperbolic_range_eV": 1.07, "absorption_of_a_small_sphere_in_water_um2_per_um3": {"400 to 700 nm": 26, "700 to 1350 nm": 11}, "mean_interband_ε2_from_800_to_2500_nm": 3.4}, "ground_state": {"method": "r²SCAN", "program": "dft", "energy_above_hull_meV_per_atom": 0, "magnetic_order": "none"}, "notes_on_the_results": {"notes": ["A reflectance is a flat surface's at normal incidence, and the colour is that of its mirror reflection in daylight. They and ε are means over polarisations. The film is free-standing, and the sunlight is AM1.5G. The sphere is far smaller than the wavelength, and a value for a range is a mean over photon energy. The dip is the lowest clear local minimum from 390 to 750 nm, and its place is only rough.", "The crystal is so anisotropic that the film is calculated from the whole tensor of ε, and not from its mean. The film's value is the daylight that passes through flat grains which are much wider than the wavelength, averaged over all their orientations, for unpolarised light that falls face on. A single crystal 10 nm thick would pass 61 to 86%, depending on its orientation. A film whose grains are far smaller than its thickness would pass 74%, by Bruggeman's effective medium. We haven't tested either model of the grains against a measured film, and grains of a size between them can give a value outside both.", "The free electrons' plasma energy is 4.94 eV (5.9 nearly perpendicular to the bc plane, 5.5 along b and 2.9 at 8° from c). The plasmon is given for light polarised in the direction in which the crystal conducts best. With the transitions between bands, the lowest plasmon lies at 2.47 eV, where that polarisation's ε₁ rises through zero and ε₂, with the free electrons' part, is 0.76.", "Up to 8 eV, the mean ε₂ of the transitions between bands has a local peak of 12 at 3.3 eV. For light polarised in the direction in which the crystal conducts best, the ε₂ of the transitions between bands is already over 1 at 0.3 eV, the lowest energy that is looked at, so no onset is given. But it falls under 1 higher up. Counting only energies below 5 eV, it stays there longest from 1.11 eV, and that stretch ends at 2.80 eV. It stays under 1 from the plasmon up to 2.80 eV, which is a clear window of 0.33 eV.", "At 633 nm, by axis, ε is −5.1 + 1.3i nearly perpendicular to the bc plane, −1.4 + 1.1i along b and 7.1 + 1.1i at 7° from c. Depending on the polarisation, the reflectance runs from 21 to 83%, a contrast of 62 points.", "Between 0.5 and 5 eV, a small sphere of it in water absorbs with its most prominent peak at 2.10 eV, where its cross-section for each volume is 78 μm² per μm³ and ε is −3.5 + 1.0i for the polarisation that absorbs most. The sphere's plasmon needs ε₁ near −3.5 and a small ε₂.", "From 1.31 eV to 2.38 eV the crystal is hyperbolic: ε₁ is negative for one polarisation and positive for another, and in both larger in size than ε₂. The loss matters least at 1.75 eV, where ε is −7.7 + 1.5i nearly perpendicular to the bc plane and 5.6 + 1.1i at 7° from c. Its lower end is set by the positive ε₁, and just beyond it ε is 1.5 + 1.5i at 8° from c. Its upper end is set by the negative ε₁, and just beyond it ε is −0.73 + 0.78i nearly perpendicular to the bc plane."]}, "run_times": {"this_property": ["r²SCAN single point with independent-particle optics (6 atoms, 726 k-points, 52 empty bands, k·p interpolation between the k-points): 41 min on 4 vCPUs (AMD EPYC)."]}}